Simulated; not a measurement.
{"formula": "Ba2B10O17", "space_group": "P-1", "property": "relaxed structure and ground state", "method": {"name": "AM05", "program": "VASP 6.6.1", "in_general": "The crystal is relaxed with density functional theory in VASP, a plane-wave PAW code, using AM05, a GGA functional, with spin. DFT starts from a learned potential's guess (PET-MAD or PET-OMat) where that lies near the starting structure, and from the starting structure too where the guess goes far. A few collinear magnetic orders are tried wherever a moment survives, and the relaxation keeps the starting symmetry unless such an order lowers it. All this is at 0 K, for perfectly ordered crystals, without zero-point energy, spin–orbit coupling, a Hubbard U or long-range dispersion forces. VASP gives the energies, forces and stresses, and our own optimiser moves the atoms and the cell, with the stress corrected for the finite cutoff."}, "structure": {"cell": {"a": 6.763, "b": 10.063, "c": 10.229, "alpha": 75.12, "beta": 82.5, "gamma": 72.22}, "sites": [["Ba", "2i", 0.2335, 0.4812, 0.2124], ["Ba", "2i", 0.2434, 0.0252, 0.2803], ["B", "2i", 0.0117, 0.7697, 0.475], ["B", "2i", 0.1318, 0.2468, 0.9791], ["B", "2i", 0.2255, 0.7122, 0.8846], ["B", "2i", 0.2318, 0.5044, 0.5319], ["B", "2i", 0.2499, 0.1056, 0.6967], ["B", "2i", 0.2877, 0.9875, 0.9521], ["B", "2i", 0.2717, 0.7955, 0.6297], ["B", "2i", 0.2962, 0.3903, 0.785], ["B", "2i", 0.3569, 0.2446, 0.4769], ["B", "2i", 0.52, 0.7251, 0.006], ["O", "2i", 0.0537, 0.1316, 0.6592], ["O", "2i", 0.086, 0.6812, 0.9871], ["O", "2i", 0.1566, 0.0916, 0.0109], ["O", "2i", 0.1195, 0.6267, 0.4494], ["O", "2i", 0.159, 0.3108, 0.8327], ["O", "2i", 0.1577, 0.7733, 0.7544], ["O", "2i", 0.1694, 0.2299, 0.4297], ["O", "2i", 0.1637, 0.829, 0.5161], ["O", "2i", 0.2491, 0.4962, 0.6671], ["O", "2i", 0.2744, 0.2729, 0.0575], ["O", "2i", 0.327, 0.0068, 0.8138], ["O", "2i", 0.3871, 0.8618, 0.0357], ["O", "2i", 0.3359, 0.3961, 0.47], ["O", "2i", 0.4002, 0.1562, 0.6136], ["O", "2i", 0.4292, 0.6745, 0.9122], ["O", "2i", 0.4737, 0.7958, 0.6248], ["O", "2i", 0.4576, 0.38, 0.8575]], "relaxed_in": "AM05", "starting_structure": "a measured one from the Crystallography Open Database", "before_relaxation": {"space_group": "P-1", "cell": {"a": 6.713, "b": 9.87, "c": 10, "alpha": 76.86, "beta": 83.2, "gamma": 73.33}, "sites": [["Ba", "2i", 0.2269, 0.4766, 0.2026], ["Ba", "2i", 0.2517, 0.0198, 0.2783], ["B", "2i", 0.0182, 0.7677, 0.4733], ["B", "2i", 0.1418, 0.2532, 0.9828], ["B", "2i", 0.2059, 0.7041, 0.8825], ["B", "2i", 0.2378, 0.5043, 0.5288], ["B", "2i", 0.2439, 0.1106, 0.6989], ["B", "2i", 0.2587, 0.995, 0.9553], ["B", "2i", 0.2772, 0.8027, 0.6299], ["B", "2i", 0.3035, 0.3872, 0.7813], ["B", "2i", 0.3543, 0.2433, 0.4757], ["B", "2i", 0.487, 0.7331, 0.0173], ["O", "2i", 0.0475, 0.135, 0.6623], ["O", "2i", 0.0517, 0.6559, 0.9628], ["O", "2i", 0.123, 0.1037, 0.0101], ["O", "2i", 0.1233, 0.6236, 0.4456], ["O", "2i", 0.1565, 0.3162, 0.8349], ["O", "2i", 0.157, 0.7825, 0.7529], ["O", "2i", 0.1627, 0.2303, 0.429], ["O", "2i", 0.1735, 0.8308, 0.5133], ["O", "2i", 0.248, 0.4976, 0.6664], ["O", "2i", 0.3154, 0.2558, 0.0539], ["O", "2i", 0.3202, 0.0135, 0.8183], ["O", "2i", 0.3457, 0.8702, 0.0435], ["O", "2i", 0.3471, 0.3961, 0.4653], ["O", "2i", 0.3942, 0.1611, 0.6153], ["O", "2i", 0.3974, 0.6653, 0.9311], ["O", "2i", 0.4782, 0.8061, 0.6269], ["O", "2i", 0.4793, 0.3664, 0.8446]]}}, "values": {"volume_Å3_per_atom": 11.03, "density_g_per_cm3": 3.4, "band_gap_eV": 5.83, "least_direct_gap_eV": 5.84, "magnetic_order": "none"}, "measured": ["Measured at an unlisted temperature: a = 6.713 Å, b = 9.870 Å, c = 10.000 Å, α = 76.86°, β = 83.20° and γ = 73.33° (Liu et al., Dalton Transactions, 2014; COD 7031260). The relaxed volume is 3.6% larger. In the measured cell, the relaxed fractional coordinates put the farthest atom 0.50 Å from its measured place."], "notes_on_the_results": {"notes": ["Relaxed Ba₂B₁₀O₁₇: space group P-1, 58 atoms in the primitive cell, 11.03 Å³ per atom, 3.40 g/cm³", "Neighbours: Ba1 has 10 O at 2.67 to 3.30 Å [1 more O at 3.52 Å]. Ba2 has 9 O at 2.70 to 3.23 Å [2 more O at 3.37 to 3.42 Å]. B1, B2, B9 and B10 have 4 O at 1.45 to 1.51 Å. B3, B4, B5, B6, B7 and B8 have 3 O at 1.36 to 1.40 Å. O1, O2, O3, O5, O6, O8, O11, O13, O14, O15 and O17 have 2 B at 1.36 to 1.51 Å (117 to 141° apart) and 1 Ba at 2.67 to 2.89 Å. O4, O9, O12 and O16 have 2 B at 1.36 to 1.48 Å (129 to 138° apart) and 1 Ba at 3.04 to 3.30 Å. O7 and O10 have 2 B at 1.45 to 1.47 Å (117 to 118° apart) and 2 Ba at 2.76 to 3.01 Å. The shortest Ba–B distance is 3.12 Å.", "DFT ends in this structure from a learned potential's guess, which lay near the starting structure.", "Elemental O couldn't be calculated in AM05, so there is no formation energy.", "Magnetism: no moments survive from a start with parallel spins.", "Band gap (AM05): 5.83 eV, indirect, from the zone-boundary point k = (0.5, 0, 0) to Γ. The least direct gap is 5.84 eV, at Γ. Here k is in the reciprocal axes of the conventional cell."]}, "run_times": {"this_calculation": ["The learned potential PET-MAD, first guess at the structure, which DFT may not use (58 atoms): 33 s on 4 vCPUs (AMD EPYC).", "VASP, AM05 single point, 2 runs (58 atoms): 5.3 min (12 k-points, spin-polarised, light settings) and 8.7 min (40 k-points) on 32 vCPUs (AMD EPYC).", "The learned potential PET-OMat, finite-difference Hessian to precondition DFT's relaxation (58 atoms): 25 s on 4 vCPUs (Intel Xeon).", "VASP, AM05 relaxation (58 atoms, 12 k-points, 13 steps): 33 min on 32 vCPUs (Intel Xeon).", "VASP, AM05 single point with band energies (58 atoms, 18 k-points, bands at 105 k-points): 20 min on 32 vCPUs (AMD EPYC).", "Together these used 36 vCPU-hours."]}}